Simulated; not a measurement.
{"formula": "BaLa2Sc2O7", "space_group": "P4_2/mnm", "property": "dielectric response", "method": {"name": "r²SCAN perturbation theory, at 0 K", "program": "dft", "known_error": "In our tests against measurements, in r²SCAN, electronic permittivities under 5, in transition metals' compounds, were typically 10% off (4 crystals), and static ones from 20 to 40 were 16% off (20, mostly measured at room temperature)."}, "notes": ["The indices and the reflectance, at normal incidence, hold well below the gap and above the vibrations, and the polarisability is by Clausius and Mossotti's relation. A single permittivity is a mean over directions, and the single index and the reflectance follow from the mean electronic permittivity. The principal indices are listed lowest first, and the birefringence is their spread.", "Tensors have x along a and y in the plane of a and b, and a Born tensor is that of the atom at its site's listed position, with a row for each direction of the field. An element's sites are numbered in the structure's order.", "The listed frequencies are harmonic, at Γ and transverse, with each degenerate set given once. Stability away from Γ wasn't calculated.", "The remaining notes are on the crystal's structure and ground state.", "The gap in r²SCAN is typically 20 to 30% too narrow, by our tests."], "structure": {"cell": {"a": 5.824, "c": 20.665}, "sites": [["Ba", "4f", 0.2417, 0.2417, 0], ["La", "8j", 0.23, 0.23, 0.1836], ["Sc", "8j", 0.2443, 0.2443, 0.4007], ["O", "4e", 0, 0, 0.0941], ["O", "4e", 0, 0, 0.3759], ["O", "4g", 0.2814, 0.7186, 0], ["O", "8h", 0, 0.5, 0.11], ["O", "8j", 0.305, 0.305, 0.2921]], "relaxed_in": "r²SCAN", "starting_structure": "a calculated one from the Materials Project"}, "values": {"static_permittivity": 25.0, "electronic_permittivity": 4.43, "ionic_permittivity": 20.5, "refractive_index": 2.1, "principal_refractive_indices": [2.104, 2.104, 2.107], "birefringence": 0.003, "reflectance_below_the_gap": 0.127, "electronic_polarisability_Å3_per_formula_unit": 22.3, "static_permittivity_tensor": [[24.9, 0, 0], [0, 24.9, 0], [0, 0, 25.2]], "electronic_permittivity_tensor": [[4.43, 0, 0], [0, 4.43, 0], [0, 0, 4.44]], "born_charges_e": [{"site": "Ba", "mean": 2.78, "tensor": [[2.78, 0.13, 0], [0.13, 2.78, 0], [0, 0, 2.8]]}, {"site": "La", "mean": 4.02, "tensor": [[3.94, 0.21, 0.09], [0.21, 3.94, 0.09], [-0.05, -0.05, 4.19]]}, {"site": "Sc", "mean": 4.0, "tensor": [[4.04, -0.02, 0.04], [-0.02, 4.04, 0.04], [-0.09, -0.09, 3.91]]}, {"site": "O1", "mean": -2.75, "tensor": [[-2.9, 0.49, 0], [0.49, -2.9, 0], [0, 0, -2.45]]}, {"site": "O2", "mean": -2.7, "tensor": [[-3.08, -0.35, 0], [-0.35, -3.08, 0], [0, 0, -1.94]]}, {"site": "O3", "mean": -2.66, "tensor": [[-2.05, -0.04, 0], [-0.04, -2.05, 0], [0, 0, -3.89]]}, {"site": "O4", "mean": -2.7, "tensor": [[-2.92, -0.48, 0], [-0.52, -3.08, 0], [0, 0, -2.09]]}, {"site": "O5", "mean": -2.65, "tensor": [[-2.35, 0.04, -0.36], [0.04, -2.35, -0.36], [-0.31, -0.31, -3.27]]}], "infrared_active_frequencies_cm-1": [53, 83, 95, 122, 137, 140, 155, 168, 174, 186, 227, 247, 252, 256, 263, 276, 278, 299, 314, 319, 347, 379, 397, 475, 494, 506, 507, 526, 635, 695], "permittivity_that_each_adds": [0.0, 0.67, 0.05, 2.01, 0.0, 0.05, 0.19, 7.19, 0.48, 0.46, 0.39, 0.0, 0.33, 0.02, 1.54, 0.23, 2.24, 1.66, 0.0, 2.01, 0.0, 0.06, 0.05, 0.05, 0.16, 0.09, 0.2, 0.34, 0.02, 0.0], "other_optical_frequencies_cm-1": [55, 79, 85, 85, 90, 96, 97, 98, 104, 109, 111, 113, 116, 118, 121, 131, 141, 141, 152, 157, 163, 165, 172, 176, 182, 193, 195, 198, 215, 215, 229, 230, 234, 236, 253, 254, 255, 263, 270, 282, 284, 291, 297, 314, 314, 334, 335, 343, 351, 357, 366, 369, 379, 397, 400, 403, 405, 413, 416, 426, 431, 465, 466, 484, 495, 499, 500, 507, 525, 604, 664, 706], "highest_polar_longitudinal_frequency_cm-1": 695}, "ground_state": {"method": "r²SCAN", "program": "dft", "energy_above_hull_meV_per_atom": 0, "magnetic_order": "none"}, "notes_on_the_results": {"notes": ["Of the 20.5 that the ions add to the mean permittivity, 7.19 comes from the vibration at 168 cm⁻¹ (kinetic energy 49% O, 29% La and 19% Sc), 2.24 from that at 278 cm⁻¹ (67% O and 25% Sc) and 2.01 from that at 122 cm⁻¹ (74% Ba, 14% O and 10% La). The lowest vibration that adds 0.1 or more is at 83 cm⁻¹ (71% Ba and 25% La), and adds 0.67. The polar vibrations' mean frequency, weighted by what each adds and taken over inverse squares, is 179 cm⁻¹.", "The lowest optical vibration's kinetic energy is 57% Ba, 20% La, 13% Sc and 11% O, and the highest one's 100% O.", "The structure's symmetry forbids piezoelectricity."]}, "run_times": {"this_property": ["r²SCAN DFPT Γ-point phonons, permittivity and Born charges with their ground state (48 atoms, 16 k-points, further k-points of its own for the field's response): 2.5 min on 16 vCPUs (AMD EPYC)."]}}